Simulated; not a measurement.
{"formula": "TaCuSi2", "space_group": "P4/nmm", "property": "plasma frequency and Fermi velocity", "method": {"name": "r²SCAN", "program": "The DFT code and BoltzTraP2 26.3.1", "known_error": "In our tests on 28 metals, its plasma frequencies missed the measured ones by 13% in the median and were mostly too high, most of all in the magnets Fe and FeSn, at 1.7 and 2.6 times the measured."}, "notes": ["BoltzTraP2 interpolated the bands from 1140 irreducible k-points. The sums over the Fermi surface are at 300 K, without spin–orbit coupling. The plasma frequency is Drude's, unscreened. All electrons are taken to have one mean free path λ, which isn't calculated. Correlations that make electrons heavier are left out."], "structure": {"origin_choice": 2, "cell": {"a": 3.57, "c": 8.708}, "sites": [["Ta", "2c", 0.25, 0.25, 0.274], ["Cu", "2a", 0.75, 0.25, 0], ["Si", "2b", 0.75, 0.25, 0.5], ["Si", "2c", 0.25, 0.25, 0.8162]], "relaxed_in": "r²SCAN", "starting_structure": "a calculated one from the Alexandria database"}, "values": {"plasma_frequency_eV": 2.33, "rms_fermi_velocity_1e5_m_per_s": 4.09, "resistivity_times_mean_free_path_1e-16_ohm_m2": 42.0, "lowest_plasma_frequency_eV": 2.3, "highest_plasma_frequency_eV": 2.34, "resistivity_times_mean_free_path_along_best_axis_1e-16_ohm_m2": 41.6, "resistivity_times_mean_free_path_along_worst_axis_1e-16_ohm_m2": 43.0}, "ground_state": {"method": "r²SCAN", "program": "dft", "energy_above_hull_meV_per_atom": 0, "magnetic_order": "none"}, "notes_on_the_results": {"notes": ["The plasma frequency is 2.34 eV in the ab plane and 2.30 along c, with a root mean square of 2.33. On their own k-mesh, these sums have 0.17 states per eV and atom at the Fermi level.", "The resistivity times λ is 41.6 × 10⁻¹⁶ Ω m² in the ab plane and 43.0 along c, with a harmonic mean of 42.0."]}, "run_times": {"this_property": ["r²SCAN single point with band energies, 2 runs (8 atoms, 384 k-points): 13 s (bands at 75 k-points) and 14 s (bands at 192 k-points) on 4 vCPUs (AMD EPYC).", "r²SCAN single point with band energies, 5 runs (8 atoms, 384 k-points): from 7 s (bands at 320 k-points) to 14 s (bands at 1,140 k-points) on 16 vCPUs (AMD EPYC), summing to 45 s.", "BoltzTraP2, band interpolation and Boltzmann transport, 4 runs (8 atoms, 4 bands): from 3 s (75 irreducible k-points) to 9 s (1,140 irreducible k-points) on 4 vCPUs (Intel Xeon), summing to 20 s.", "Together these used 15 vCPU-minutes."]}}